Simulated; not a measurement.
{"formula": "Sr2O(CN2)", "space_group": "R-3m", "property": "point defect", "of": {"defect": "O vacancy"}, "method": {"name": "r²SCAN supercell at one k-point, searched from several starting structures in PBEsol, corrected for its size, and set against HSE06's band edges", "program": "VASP 6.6.1, with our DFT code for the band edges and the permittivity, and pydefect 0.10.1 for the correction", "known_error": "Seven anion vacancies' levels were 0.6 eV from measured ones on average; formation energies were 0.5 eV off for Schottky and Frenkel pairs, nearly all in halides, and a like calculation of neutral oxygen vacancies was 0.8 eV off."}, "notes": ["Charges from +2 to 0 were calculated, in a supercell of 48 atoms whose images lie 9.9 Å apart. There, at one mean-value k-point, away from Γ, VASP relaxed six defect structures with PBEsol, and then, with r²SCAN, the best at each charge that the defect held. A relaxation stops, often at its first step in the second functional, once it is predicted to gain under 4 meV more in the first or 8 meV in the second, and that gain is counted. One that runs out of steps may have up to 50 meV left. The size correction (after Kumagai and Oba) uses a static permittivity of 10.6 to 11.8 by axis.", "The remaining notes are on the crystal's structure and ground state.", "The gap in r²SCAN is typically 20 to 30% too narrow, by our tests."], "caution": "Some of these results are doubtful; see the notes after them.", "structure": {"cell": {"a": 3.806, "c": 24.217}, "sites": [["Sr", "6c", 0, 0, 0.2268], ["C", "3a", 0, 0, 0], ["O", "3b", 0, 0, 0.5], ["N", "6c", 0, 0, 0.0507]], "relaxed_in": "r²SCAN", "starting_structure": "a calculated one, made by putting other elements into a structure from the Materials Project or the Crystallography Open Database and relaxing it with the learned potential PET-OMat"}, "values": {"host_band_gap_eV": 4.91, "stable_charges": [2, 1, 0], "further_charges_may_be_stable": true, "transition_levels": [{"charges": "+2/+1", "above_valence_band_eV": 1.72, "below_conduction_band_eV": 3.2}, {"charges": "+1/0", "above_valence_band_eV": 3.31, "below_conduction_band_eV": 1.6}], "formation_energy_with_fermi_level_at_valence_band_top_eV": {"+2": -4.11, "+1": -2.4, "0": 0.92}, "formation_energy_with_fermi_level_in_mid_gap_eV": 0.06, "growth_for_these_energies": {"favours_the_defect": "most", "chemical_potentials_from_elements_at_0_K_eV": {"O": -5.83}, "in_equilibrium_with": ["the phases into which the crystal would decompose, in its place", "solid SrO from the Materials Project", "solid SrCN₂ from the Materials Project", "solid Sr₂C₃ from our own calculations", "solid Sr₂N from the Materials Project"]}, "opposite_growth": {"chemical_potentials_from_elements_at_0_K_eV": {"O": -4.08}, "in_equilibrium_with": ["the phases into which the crystal would decompose, in its place", "elemental C", "N₂ gas at 1000 K and 1 bar", "solid SrO from the Materials Project", "solid SrCN₂ from the Materials Project"], "adds_to_formation_energy_eV": 1.74}, "unpaired_electrons": {"+2": 0, "+1": 1, "0": 0}, "capture_of_a_carrier": {"charge_before": 2, "captures": "electron", "zero_phonon_line_eV": 3.2, "relaxation_energy_eV": 1.03, "mean_phonon_energy_meV": 39, "huang_rhys_factor": 26.2, "classical_barrier_to_nonradiative_capture_eV": 1.14, "emission_peak_if_radiative_eV": 2.17, "emission_width_at_300_K_eV": 0.59}}, "ground_state": {"method": "r²SCAN", "program": "our DFT code", "energy_above_hull_meV_per_atom": 27, "magnetic_order": "none"}, "notes_on_the_results": {"notes": ["Aligned by the mean electrostatic potential, HSE06's valence-band top lies 0.56 eV below r²SCAN's, and its conduction-band bottom 0.32 eV above r²SCAN's, whose gap is 4.03 eV with the supercell's settings. Unless it is said below, a deep level stays put while those edges move, so its depth changes by that edge's shift.", "At a charge of +2, its 6 nearest Sr (at first 2.64 Å away) move about 0.3 Å outwards. At a charge of +1, with one unpaired electron and 68% of the atoms' spin on six Sr, its 6 nearest Sr (at first 2.64 Å away) move about 0.2 Å outwards. At a charge of 0, its 6 nearest Sr (at first 2.64 Å away) move about 0.1 Å outwards.", "These energies put the crystal 27 meV per atom above its competing phases of other formulas, which is within the functional's error, so it is taken as level with them, which narrows the chemical potentials' range or fixes them.", "At a charge of +2 the defect can capture an electron from the conduction-band bottom, which frees 3.20 eV. The atoms then move, by 3.7 amu^½ Å in mass-weighted distance, and give 1.03 eV to phonons, so the emission peaks at 2.17 eV. Of that relaxation, 0.47 eV is the correction for the cell's size, mostly for the ions' polarisation beyond it. The motion and its forces are only those within the cell. By the forces that set off that motion, the phonons' mean energy is 39 meV, and so the Huang–Rhys factor is 26. That makes the band 0.47 eV wide at half its height in the cold, and 0.59 eV at 300 K. The two states' parabolas cross 1.1 eV up, which is the classical barrier to capture without light. Any error in HSE06's gap passes into these energies. Stiff modes rule the phonons' mean energy, so the Huang–Rhys factor is a lower bound. In our tests in GaN, this method's emission peaks were 0.15 to 0.9 eV too low.", "No run was made at a negative charge, since the search stops where PBEsol shows no level of the defect's own for more electrons, so such a state isn't ruled out.", "With the Fermi level at the conduction-band bottom, N on O's site and a distant vacancy of N together cost 1.2 eV less, so there this vacancy may turn into such a pair.", "N₂ and O₂ are taken as no richer than at 1000 K and 1 bar, and all else is at 0 K. With the Fermi level less than 2.40 eV above the valence-band top its energy is below zero, so it would form until it had pushed the Fermi level back.", "HSE06 often makes so wide a gap too narrow, by a few tenths of an eV or, in the widest, by over 2 eV, so levels may lie further from one edge or both than is given, and one just inside the true gap may be missed. The edges' error also passes into the formation energies of charged states, and of those with a shallow or localised carrier."]}, "run_times": {"this_property": ["Our DFT code, r²SCAN single point (6 atoms, 100 k-points): 4 s on 4 vCPUs (AMD EPYC).", "Our DFT code, HSE06 single point with band energies (6 atoms, 50 k-points, bands at 2 k-points): 16 s on 16 vCPUs (AMD EPYC).", "Our DFT code, r²SCAN single point with band energies (6 atoms, 256 k-points, bands at 4 k-points): 6 s on 4 vCPUs (AMD EPYC).", "Our DFT code, r²SCAN DFPT Γ-point phonons, permittivity and Born charges with their ground state (6 atoms, 100 k-points, further k-points of its own for the field's response): 22 s on 4 vCPUs (AMD EPYC).", "pydefect, finite-size charge corrections, 8 runs: 2 s each on 4 vCPUs, summing to 16 s.", "Its runs, timed or not, include those on the perfect crystal, and any on an element, but not those behind its hull of competing phases."]}}